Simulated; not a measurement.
{"material": "amorphous Si₀.₇Ca₀.₃O₁.₀₃N₀.₄₄ on GaN", "family": "amorphous insulators on GaN and silicon carbide", "design": {"channel": "GaN", "host": "Si", "guest": "Ca", "share": 0.3, "nitrogen": 0.3}, "what": "one periodic stack of amorphous Si₀.₇Ca₀.₃O₁.₀₃N₀.₄₄ and GaN(0001), with two interfaces", "formula": "Ca15Ga120H18N144O58Si35", "method": "Quenched from the melt with the learned potential PET-MAD, and partly relaxed in r²SCAN with the channel's inner planes held. The barriers use this stack's line-up, HSE06 edges for the channel, and dielectric-dependent PBE0 edges for the vibrating glass. The channel is two mirrored halves, whose backs are capped with hydrogen and face each other across a gap.", "check_against_measurements": {"summary": "Barriers for holes were compared with 18 photoemission values from three groups, mostly of simple oxides on GaN. A change of insulator within one group's values was 0.63 eV off, against 1.03 eV for predicting no change, but among the metal oxides alone it was hardly better than predicting no change. Barriers for electrons failed the same check (1.6 eV off, no better than no change), and oxynitrides, the interface's own dipole and the other properties are unchecked.", "properties": {"barrier for holes": {"bar": "missed, with an error in a change of 0.63 eV, where 0.5 was allowed and predicting no change gives 1.03", "least_change_taken_as_resolved": "0.65 eV"}}, "failed": {"barrier for electrons": "an error in a change of 1.63 eV, against a bar of 0.50 and 1.60 for predicting no change"}}, "known_limit": "Against 12 measured cases on GaN and SiC, ten of this method's conduction edges were within about 0.8 eV, as often high as low. MgO's was about 3 eV too low, and that of an oxide of Al and Ti 1.5 eV too high. So a change in the barrier for electrons between insulators was no better than predicting none.", "caveats": ["By our own rule, a cell is partly crystallised if its cations' strongest Bragg peak is over half a perfect crystal's. Glassy ones have 0.15 to 0.4 of it, and some lie between.", "The hybrid's gaps of these glasses can miss those of real films by about 2 eV either way. Silica's is 9.9 eV against a measured 8.9 (Afanas'ev and Stesmans, 2000), and MgO's barriers on GaN are 2.3 eV for holes and 0.1 for electrons, against a measured 1.2 and 2.8 (Supardan and colleagues, 2019)."], "against_photoemission": "This very pair wasn't compared. In the check's SiO₂ on GaN, the barrier for holes is within 0.1 eV of the median of 2 series of measurements (whose values span 1.2 eV). Nitrogen moves the valence edge, and this design may miss by another amount.", "quench_ps": 13.8, "partly_crystallised": false, "strongest_bragg_peak_of_the_cations": 0.186, "barriers_ev": {"electrons": 2.442, "holes": 0.787}, "r2scan_gap_at_one_k_point_ev": 0.84, "largest_force_left_ev_angstrom": 0.063, "structure_from_learned_potential": {"lattice_angstrom": [[9.567, 5.524, 0.0], [-9.567, 5.524, 0.0], [0.0, 0.0, 48.076]], "sites_fractional": [["Ga", 0.9917, 0.4913, 0.5814], ["Ga", 0.1703, 0.8376, 0.5846], ["Ga", 0.005, 0.0033, 0.5855], ["Ga", 0.1747, 0.3366, 0.5811], ["Ga", 0.3372, 0.6688, 0.5823], ["Ga", 0.3386, 0.1663, 0.5819], ["Ga", 0.5116, 0.4984, 0.5855], ["Ga", 0.6658, 0.8333, 0.5833], ["Ga", 0.5033, 0.0015, 0.5822], ["Ga", 0.6646, 0.3327, 0.5826], ["Ga", 0.8394, 0.6741, 0.586], ["Ga", 0.8341, 0.1636, 0.583], ["N", 0.1637, 0.6639, 0.572], ["N", 0.3342, 0.998, 0.5691], ["N", 0.1691, 0.1672, 0.5699], ["N", 0.3433, 0.5037, 0.5712], ["N", 0.5016, 0.8335, 0.5688], ["N", 0.5007, 0.331, 0.5688], ["N", 0.6734, 0.6709, 0.5712], ["N", 0.8367, 0.9983, 0.5714], ["N", 0.6696, 0.1665, 0.569], ["N", 0.8314, 0.5048, 0.5706], ["N", 0.004, 0.8366, 0.5709], ["N", 0.0046, 0.3315, 0.5697], ["Ga", 0.1665, 0.6671, 0.53], ["Ga", 0.3333, 0.9995, 0.5291], ["Ga", 0.1665, 0.1657, 0.5294], ["Ga", 0.3359, 0.5009, 0.5298], ["Ga", 0.5007, 0.8339, 0.5289], ["Ga", 0.5001, 0.3332, 0.529], ["Ga", 0.6679, 0.6671, 0.5303], ["Ga", 0.8341, 0.9995, 0.5301], ["Ga", 0.6667, 0.1665, 0.5292], ["Ga", 0.8322, 0.5013, 0.5297], ["Ga", 0.0002, 0.8336, 0.5302], ["Ga", 0.0003, 0.3325, 0.529], ["N", 0.0, 0.5, 0.5163], ["N", 0.1667, 0.8333, 0.5163], ["N", 0.0, 0.0, 0.5163], ["N", 0.1667, 0.3333, 0.5163], ["N", 0.3333, 0.6667, 0.5163], ["N", 0.3333, 0.1667, 0.5163], ["N", 0.5, 0.5, 0.5163], ["N", 0.6667, 0.8333, 0.5163], ["N", 0.5, 0.0, 0.5163], ["N", 0.6667, 0.3333, 0.5163], ["N", 0.8333, 0.6667, 0.5163], ["N", 0.8333, 0.1667, 0.5163], ["Ga", 0.0, 0.5, 0.4756], ["Ga", 0.1667, 0.8333, 0.4756], ["Ga", 0.0, 0.0, 0.4756], ["Ga", 0.1667, 0.3333, 0.4756], ["Ga", 0.3333, 0.6667, 0.4756], ["Ga", 0.3333, 0.1667, 0.4756], ["Ga", 0.5, 0.5, 0.4756], ["Ga", 0.6667, 0.8333, 0.4756], ["Ga", 0.5, 0.0, 0.4756], ["Ga", 0.6667, 0.3333, 0.4756], ["Ga", 0.8333, 0.6667, 0.4756], ["Ga", 0.8333, 0.1667, 0.4756], ["N", 0.1667, 0.6667, 0.4622], ["N", 0.3333, 1.0, 0.4622], ["N", 0.1667, 0.1667, 0.4622], ["N", 0.3333, 0.5, 0.4622], ["N", 0.5, 0.8333, 0.4622], ["N", 0.5, 0.3333, 0.4622], ["N", 0.6667, 0.6667, 0.4622], ["N", 0.8333, 1.0, 0.4622], ["N", 0.6667, 0.1667, 0.4622], ["N", 0.8333, 0.5, 0.4622], ["N", 0.0, 0.8333, 0.4622], ["N", 1.0, 0.3333, 0.4622], ["Ga", 0.1667, 0.6667, 0.4215], ["Ga", 0.3333, 1.0, 0.4215], ["Ga", 0.1667, 0.1667, 0.4215], ["Ga", 0.3333, 0.5, 0.4215], ["Ga", 0.5, 0.8333, 0.4215], ["Ga", 0.5, 0.3333, 0.4215], ["Ga", 0.6667, 0.6667, 0.4215], ["Ga", 0.8333, 1.0, 0.4215], ["Ga", 0.6667, 0.1667, 0.4215], ["Ga", 0.8333, 0.5, 0.4215], ["Ga", 0.0, 0.8333, 0.4215], ["Ga", 1.0, 0.3333, 0.4215], ["N", 0.0, 0.5, 0.4082], ["N", 0.1667, 0.8333, 0.4082], ["N", 0.0, 0.0, 0.4082], ["N", 0.1667, 0.3333, 0.4082], ["N", 0.3333, 0.6667, 0.4082], ["N", 0.3333, 0.1667, 0.4082], ["N", 0.5, 0.5, 0.4082], ["N", 0.6667, 0.8333, 0.4082], ["N", 0.5, 0.0, 0.4082], ["N", 0.6667, 0.3333, 0.4082], ["N", 0.8333, 0.6667, 0.4082], ["N", 0.8333, 0.1667, 0.4082], ["Ga", 0.0, 0.5, 0.3675], ["Ga", 0.1667, 0.8333, 0.3675], ["Ga", 0.0, 0.0, 0.3675], ["Ga", 0.1667, 0.3333, 0.3675], ["Ga", 0.3333, 0.6667, 0.3675], ["Ga", 0.3333, 0.1667, 0.3675], ["Ga", 0.5, 0.5, 0.3675], ["Ga", 0.6667, 0.8333, 0.3675], ["Ga", 0.5, 0.0, 0.3675], ["Ga", 0.6667, 0.3333, 0.3675], ["Ga", 0.8333, 0.6667, 0.3675], ["Ga", 0.8333, 0.1667, 0.3675], ["N", 0.1667, 0.6667, 0.3542], ["N", 0.3333, 1.0, 0.3542], ["N", 0.1667, 0.1667, 0.3542], ["N", 0.3333, 0.5, 0.3542], ["N", 0.5, 0.8333, 0.3542], ["N", 0.5, 0.3333, 0.3542], ["N", 0.6667, 0.6667, 0.3542], ["N", 0.8333, 1.0, 0.3542], ["N", 0.6667, 0.1667, 0.3542], ["N", 0.8333, 0.5, 0.3542], ["N", 0.0, 0.8333, 0.3542], ["N", 1.0, 0.3333, 0.3542], ["H", 0.3333, 1.0, 0.333], ["H", 0.1667, 0.1667, 0.333], ["H", 0.3333, 0.5, 0.333], ["H", 0.5, 0.8333, 0.333], ["H", 0.6667, 0.6667, 0.333], ["H", 0.6667, 0.1667, 0.333], ["H", 0.8333, 0.5, 0.333], ["H", 0.0, 0.8333, 0.333], ["H", 1.0, 0.3333, 0.333], ["Ga", 0.9997, 0.5017, 0.9997], ["Ga", 0.1683, 0.8343, 1.0], ["Ga", 0.0001, 0.0043, 0.0006], ["Ga", 0.1666, 0.3338, 0.9994], ["Ga", 0.3344, 0.6632, 0.9989], ["Ga", 0.33, 0.1671, 0.9965], ["Ga", 0.5004, 0.5011, 0.0005], ["Ga", 0.6708, 0.8375, 0.0004], ["Ga", 0.5056, 0.9978, 0.9957], ["Ga", 0.6681, 0.329, 0.0068], ["Ga", 0.8327, 0.6703, 0.0016], ["Ga", 0.8363, 0.1699, 0.0017], ["N", 0.1688, 0.6666, 0.0128], ["N", 0.3384, 0.0031, 0.0097], ["N", 0.1711, 0.1699, 0.0137], ["N", 0.3335, 0.4992, 0.0139], ["N", 0.4977, 0.8313, 0.0124], ["N", 0.4994, 0.3308, 0.0119], ["N", 0.6658, 0.6674, 0.0134], ["N", 0.8364, 0.0026, 0.0152], ["N", 0.6605, 0.1607, 0.015], ["N", 0.8328, 0.5001, 0.0139], ["N", 0.0028, 0.8368, 0.0136], ["N", 0.0043, 0.3397, 0.0136], ["Ga", 0.1677, 0.6667, 0.0536], ["Ga", 0.3353, 0.0013, 0.0524], ["Ga", 0.1674, 0.1673, 0.0538], ["Ga", 0.3325, 0.5, 0.054], ["Ga", 0.4994, 0.8332, 0.0532], ["Ga", 0.4977, 0.3324, 0.0541], ["Ga", 0.6664, 0.6673, 0.0541], ["Ga", 0.8341, 0.0001, 0.0546], ["Ga", 0.6654, 0.1636, 0.0551], ["Ga", 0.835, 0.5012, 0.055], ["Ga", 0.0012, 0.8349, 0.0541], ["Ga", 0.0011, 0.3343, 0.054], ["N", 0.0, 0.5, 0.0673], ["N", 0.1667, 0.8333, 0.0673], ["N", 0.0, 0.0, 0.0673], ["N", 0.1667, 0.3333, 0.0673], ["N", 0.3333, 0.6667, 0.0673], ["N", 0.3333, 0.1667, 0.0673], ["N", 0.5, 0.5, 0.0673], ["N", 0.6667, 0.8333, 0.0673], ["N", 0.5, 0.0, 0.0673], ["N", 0.6667, 0.3333, 0.0673], ["N", 0.8333, 0.6667, 0.0673], ["N", 0.8333, 0.1667, 0.0673], ["Ga", 0.0, 0.5, 0.108], ["Ga", 0.1667, 0.8333, 0.108], ["Ga", 0.0, 0.0, 0.108], ["Ga", 0.1667, 0.3333, 0.108], ["Ga", 0.3333, 0.6667, 0.108], ["Ga", 0.3333, 0.1667, 0.108], ["Ga", 0.5, 0.5, 0.108], ["Ga", 0.6667, 0.8333, 0.108], ["Ga", 0.5, 0.0, 0.108], ["Ga", 0.6667, 0.3333, 0.108], ["Ga", 0.8333, 0.6667, 0.108], ["Ga", 0.8333, 0.1667, 0.108], ["N", 0.1667, 0.6667, 0.1214], ["N", 0.3333, 1.0, 0.1214], ["N", 0.1667, 0.1667, 0.1214], ["N", 0.3333, 0.5, 0.1214], ["N", 0.5, 0.8333, 0.1214], ["N", 0.5, 0.3333, 0.1214], ["N", 0.6667, 0.6667, 0.1214], ["N", 0.8333, 1.0, 0.1214], ["N", 0.6667, 0.1667, 0.1214], ["N", 0.8333, 0.5, 0.1214], ["N", 0.0, 0.8333, 0.1214], ["N", 1.0, 0.3333, 0.1214], ["Ga", 0.1667, 0.6667, 0.1621], ["Ga", 0.3333, 1.0, 0.1621], ["Ga", 0.1667, 0.1667, 0.1621], ["Ga", 0.3333, 0.5, 0.1621], ["Ga", 0.5, 0.8333, 0.1621], ["Ga", 0.5, 0.3333, 0.1621], ["Ga", 0.6667, 0.6667, 0.1621], ["Ga", 0.8333, 1.0, 0.1621], ["Ga", 0.6667, 0.1667, 0.1621], ["Ga", 0.8333, 0.5, 0.1621], ["Ga", 0.0, 0.8333, 0.1621], ["Ga", 1.0, 0.3333, 0.1621], ["N", 0.0, 0.5, 0.1754], ["N", 0.1667, 0.8333, 0.1754], ["N", 0.0, 0.0, 0.1754], ["N", 0.1667, 0.3333, 0.1754], ["N", 0.3333, 0.6667, 0.1754], ["N", 0.3333, 0.1667, 0.1754], ["N", 0.5, 0.5, 0.1754], ["N", 0.6667, 0.8333, 0.1754], ["N", 0.5, 0.0, 0.1754], ["N", 0.6667, 0.3333, 0.1754], ["N", 0.8333, 0.6667, 0.1754], ["N", 0.8333, 0.1667, 0.1754], ["Ga", 0.0, 0.5, 0.2161], ["Ga", 0.1667, 0.8333, 0.2161], ["Ga", 0.0, 0.0, 0.2161], ["Ga", 0.1667, 0.3333, 0.2161], ["Ga", 0.3333, 0.6667, 0.2161], ["Ga", 0.3333, 0.1667, 0.2161], ["Ga", 0.5, 0.5, 0.2161], ["Ga", 0.6667, 0.8333, 0.2161], ["Ga", 0.5, 0.0, 0.2161], ["Ga", 0.6667, 0.3333, 0.2161], ["Ga", 0.8333, 0.6667, 0.2161], ["Ga", 0.8333, 0.1667, 0.2161], ["N", 0.1667, 0.6667, 0.2294], ["N", 0.3333, 1.0, 0.2294], ["N", 0.1667, 0.1667, 0.2294], ["N", 0.3333, 0.5, 0.2294], ["N", 0.5, 0.8333, 0.2294], ["N", 0.5, 0.3333, 0.2294], ["N", 0.6667, 0.6667, 0.2294], ["N", 0.8333, 1.0, 0.2294], ["N", 0.6667, 0.1667, 0.2294], ["N", 0.8333, 0.5, 0.2294], ["N", 0.0, 0.8333, 0.2294], ["N", 1.0, 0.3333, 0.2294], ["H", 0.3333, 1.0, 0.2506], ["H", 0.1667, 0.1667, 0.2506], ["H", 0.3333, 0.5, 0.2506], ["H", 0.5, 0.8333, 0.2506], ["H", 0.6667, 0.6667, 0.2506], ["H", 0.6667, 0.1667, 0.2506], ["H", 0.8333, 0.5, 0.2506], ["H", 0.0, 0.8333, 0.2506], ["H", 1.0, 0.3333, 0.2506], ["O", 0.8574, 0.1552, 0.7198], ["Ca", 0.691, 0.7812, 0.8001], ["Si", 0.0318, 0.8691, 0.6388], ["O", 0.0188, 0.1266, 0.7614], ["O", 0.9028, 0.1017, 0.8779], ["Si", 0.089, 0.385, 0.8262], ["O", 0.8883, 0.7346, 0.6259], ["Si", 0.4069, 0.4616, 0.8106], ["O", 0.9515, 0.4528, 0.6193], ["N", 0.8726, 0.9285, 0.8355], ["O", 0.5094, 0.9035, 0.7302], ["O", 0.3504, 0.2279, 0.885], ["O", 0.5387, 0.9865, 0.9573], ["N", 0.9877, 0.6495, 0.7725], ["N", 0.6566, 0.5097, 0.8859], ["N", 0.221, 0.8758, 0.7807], ["Si", 0.3422, 0.0011, 0.6342], ["Si", 0.9919, 0.8163, 0.8978], ["O", 0.6984, 0.8779, 0.9639], ["Ca", 0.7105, 0.9202, 0.7097], ["O", 0.5729, 0.4827, 0.6192], ["Si", 0.5913, 0.9642, 0.7589], ["Si", 0.9088, 0.9571, 0.7559], ["O", 0.8361, 0.1776, 0.621], ["O", 0.3687, 0.4821, 0.9166], ["N", 0.1671, 0.7056, 0.8713], ["O", 0.6772, 0.2984, 0.6196], ["Ca", 0.3791, 0.5405, 0.7428], ["O", 0.3803, 0.0411, 0.6662], ["Ca", 0.9675, 0.3377, 0.9357], ["N", 0.0446, 0.8055, 0.8279], ["O", 0.0975, 0.4351, 0.8579], ["N", 0.931, 0.9212, 0.7213], ["O", 0.4858, 0.5082, 0.842], ["Si", 0.6361, 0.2604, 0.7377], ["Ca", 0.2539, 0.7297, 0.9243], ["O", 0.4874, 0.9082, 0.7868], ["O", 0.6511, 0.1385, 0.7556], ["Si", 0.0659, 0.5391, 0.8787], ["O", 0.7975, 0.3064, 0.665], ["O", 0.5324, 0.6836, 0.7076], ["N", 0.7829, 0.3564, 0.718], ["Si", 0.9168, 0.0381, 0.9078], ["O", 0.1447, 0.7989, 0.9619], ["O", 0.9031, 0.8856, 0.91], ["N", 0.1042, 0.1459, 0.9129], ["Si", 0.8943, 0.7921, 0.842], ["N", 0.0835, 0.4006, 0.7166], ["O", 0.7445, 0.654, 0.8309], ["Si", 0.1459, 0.7541, 0.7547], ["O", 0.1319, 0.8127, 0.7237], ["O", 0.0256, 0.0443, 0.9633], ["O", 0.3062, 0.1772, 0.9568], ["N", 0.3326, 0.9368, 0.8356], ["Si", 0.1141, 0.5087, 0.6908], ["O", 0.3437, 0.6887, 0.6214], ["Ca", 0.1231, 0.6313, 0.64], ["O", 0.9861, 0.5284, 0.9605], ["O", 0.6671, 0.3909, 0.8432], ["Si", 0.8189, 0.3056, 0.6318], ["O", 0.4778, 0.1247, 0.7995], ["Si", 0.3374, 0.487, 0.9491], ["Si", 0.9607, 0.092, 0.8475], ["Ca", 0.1391, 0.1184, 0.7993], ["O", 0.0499, 0.4791, 0.8058], ["O", 0.0022, 0.7064, 0.919], ["O", 0.0397, 0.8714, 0.6739], ["Si", 0.3453, 0.1904, 0.7276], ["Si", 0.914, 0.3173, 0.7265], ["O", 0.1354, 0.4363, 0.6608], ["Si", 0.0331, 0.5241, 0.7749], ["O", 0.216, 0.3223, 0.6205], ["O", 0.8516, 0.6721, 0.9639], ["N", 0.1501, 0.9382, 0.8824], ["N", 0.336, 0.15, 0.6218], ["Ca", 0.086, 0.1936, 0.714], ["O", 0.1197, 0.5101, 0.9079], ["Ca", 0.283, 0.4095, 0.8764], ["Si", 0.7047, 0.0202, 0.9527], ["Si", 0.1584, 0.1737, 0.9485], ["O", 0.5953, 0.3354, 0.7627], ["O", 0.252, 0.4362, 0.8191], ["N", 0.4691, 0.9686, 0.6209], ["Si", 0.4884, 0.8315, 0.6318], ["O", 0.4923, 0.1937, 0.7174], ["Si", 0.037, 0.7999, 0.7928], ["Ca", 0.5344, 0.303, 0.6531], ["O", 0.4976, 0.8198, 0.6664], ["Ca", 0.3623, 0.9088, 0.7006], ["O", 0.7165, 0.4896, 0.6756], ["O", 0.6331, 0.2538, 0.8915], ["Ca", 0.8564, 0.1681, 0.7832], ["N", 0.8103, 0.1818, 0.965], ["O", 0.2185, 0.24, 0.6647], ["O", 0.4747, 0.4866, 0.9627], ["Si", 0.2582, 0.4014, 0.6533], ["O", 0.3298, 0.1429, 0.76], ["N", 0.9847, 0.2121, 0.8226], ["Si", 0.4298, 0.6601, 0.6821], ["O", 0.3258, 0.6244, 0.9596], ["N", 0.947, 0.8736, 0.7805], ["O", 0.1321, 0.1468, 0.8555], ["Ca", 0.6716, 0.6382, 0.6505], ["Ca", 0.5053, 0.3684, 0.9208], ["O", 0.2786, 0.6494, 0.6924], ["O", 0.1831, 0.6236, 0.756], ["Si", 0.1878, 0.1092, 0.8853], ["Si", 0.7262, 0.404, 0.878], ["O", 0.332, 0.3268, 0.7246], ["Si", 0.3721, 0.9505, 0.8018], ["O", 0.4788, 0.5834, 0.7874], ["N", 0.3869, 0.3075, 0.8027], ["N", 0.1803, 0.3363, 0.9589], ["Si", 0.1804, 0.8394, 0.8531], ["O", 0.7863, 0.0411, 0.922], ["O", 0.8984, 0.7291, 0.872], ["N", 0.0001, 0.56, 0.6826], ["O", 0.9348, 0.3706, 0.7605], ["N", 0.042, 0.0206, 0.6259], ["Si", 0.8268, 0.4435, 0.6855], ["Si", 0.4568, 0.2404, 0.7825], ["Si", 0.9879, 0.675, 0.9525], ["Si", 0.0639, 0.907, 0.708], ["N", 0.4132, 0.5304, 0.6618], ["O", 0.6251, 0.8232, 0.6214], ["O", 0.2131, 0.0618, 0.7106], ["N", 0.7334, 0.9367, 0.762], ["Si", 0.6369, 0.5224, 0.8517], ["Ca", 0.4778, 0.165, 0.8547], ["O", 0.8935, 0.4606, 0.8785], ["Si", 0.1967, 0.1657, 0.6332], ["N", 0.175, 0.8581, 0.626]]}, "structure_after_r2scan": {"lattice_angstrom": [[9.567, 5.524, 0.0], [-9.567, 5.524, 0.0], [0.0, 0.0, 48.076]], "sites_fractional": [["Ga", 0.9902, 0.4914, 0.582], ["Ga", 0.1672, 0.8358, 0.5847], ["Ga", 0.0021, 0.0014, 0.5856], ["Ga", 0.1718, 0.335, 0.5813], ["Ga", 0.3338, 0.6673, 0.5825], ["Ga", 0.3359, 0.1651, 0.582], ["Ga", 0.5082, 0.4965, 0.5859], ["Ga", 0.6624, 0.8318, 0.5837], ["Ga", 0.5002, 0.9999, 0.5825], ["Ga", 0.6629, 0.3315, 0.5822], ["Ga", 0.8371, 0.673, 0.586], ["Ga", 0.8321, 0.1634, 0.5834], ["N", 0.1614, 0.6631, 0.5717], ["N", 0.3317, 0.9968, 0.5691], ["N", 0.1665, 0.1658, 0.5699], ["N", 0.3403, 0.5023, 0.5712], ["N", 0.499, 0.8323, 0.5689], ["N", 0.4986, 0.33, 0.5689], ["N", 0.6706, 0.6693, 0.5715], ["N", 0.834, 0.9974, 0.5717], ["N", 0.6674, 0.1648, 0.569], ["N", 0.8299, 0.504, 0.5705], ["N", 0.0016, 0.8357, 0.5709], ["N", 0.0025, 0.3312, 0.5699], ["Ga", 0.166, 0.667, 0.5301], ["Ga", 0.3331, 0.9994, 0.5292], ["Ga", 0.1662, 0.1656, 0.5294], ["Ga", 0.3356, 0.5008, 0.5299], ["Ga", 0.5004, 0.8338, 0.529], ["Ga", 0.4998, 0.3331, 0.5291], ["Ga", 0.6676, 0.667, 0.5305], ["Ga", 0.8336, 0.9994, 0.5303], ["Ga", 0.6664, 0.1661, 0.5292], ["Ga", 0.8322, 0.5014, 0.5297], ["Ga", 1.0, 0.8336, 0.5302], ["Ga", 0.0001, 0.3327, 0.5292], ["N", 0.0, 0.5, 0.5163], ["N", 0.1667, 0.8333, 0.5163], ["N", 0.0, 0.0, 0.5163], ["N", 0.1667, 0.3333, 0.5163], ["N", 0.3333, 0.6667, 0.5163], ["N", 0.3333, 0.1667, 0.5163], ["N", 0.5, 0.5, 0.5163], ["N", 0.6667, 0.8333, 0.5163], ["N", 0.5, 0.0, 0.5163], ["N", 0.6667, 0.3333, 0.5163], ["N", 0.8333, 0.6667, 0.5163], ["N", 0.8333, 0.1667, 0.5163], ["Ga", 0.0, 0.5, 0.4756], ["Ga", 0.1667, 0.8333, 0.4756], ["Ga", 0.0, 0.0, 0.4756], ["Ga", 0.1667, 0.3333, 0.4756], ["Ga", 0.3333, 0.6667, 0.4756], ["Ga", 0.3333, 0.1667, 0.4756], ["Ga", 0.5, 0.5, 0.4756], ["Ga", 0.6667, 0.8333, 0.4756], ["Ga", 0.5, 0.0, 0.4756], ["Ga", 0.6667, 0.3333, 0.4756], ["Ga", 0.8333, 0.6667, 0.4756], ["Ga", 0.8333, 0.1667, 0.4756], ["N", 0.1667, 0.6667, 0.4622], ["N", 0.3333, 1.0, 0.4622], ["N", 0.1667, 0.1667, 0.4622], ["N", 0.3333, 0.5, 0.4622], ["N", 0.5, 0.8333, 0.4622], ["N", 0.5, 0.3333, 0.4622], ["N", 0.6667, 0.6667, 0.4622], ["N", 0.8333, 1.0, 0.4622], ["N", 0.6667, 0.1667, 0.4622], ["N", 0.8333, 0.5, 0.4622], ["N", 0.0, 0.8333, 0.4622], ["N", 1.0, 0.3333, 0.4622], ["Ga", 0.1667, 0.6667, 0.4215], ["Ga", 0.3333, 1.0, 0.4215], ["Ga", 0.1667, 0.1667, 0.4215], ["Ga", 0.3333, 0.5, 0.4215], ["Ga", 0.5, 0.8333, 0.4215], ["Ga", 0.5, 0.3333, 0.4215], ["Ga", 0.6667, 0.6667, 0.4215], ["Ga", 0.8333, 1.0, 0.4215], ["Ga", 0.6667, 0.1667, 0.4215], ["Ga", 0.8333, 0.5, 0.4215], ["Ga", 0.0, 0.8333, 0.4215], ["Ga", 1.0, 0.3333, 0.4215], ["N", 0.0, 0.5, 0.4082], ["N", 0.1667, 0.8333, 0.4082], ["N", 0.0, 0.0, 0.4082], ["N", 0.1667, 0.3333, 0.4082], ["N", 0.3333, 0.6667, 0.4082], ["N", 0.3333, 0.1667, 0.4082], ["N", 0.5, 0.5, 0.4082], ["N", 0.6667, 0.8333, 0.4082], ["N", 0.5, 0.0, 0.4082], ["N", 0.6667, 0.3333, 0.4082], ["N", 0.8333, 0.6667, 0.4082], ["N", 0.8333, 0.1667, 0.4082], ["Ga", 0.0, 0.5, 0.3675], ["Ga", 0.1667, 0.8333, 0.3675], ["Ga", 0.0, 0.0, 0.3675], ["Ga", 0.1667, 0.3333, 0.3675], ["Ga", 0.3333, 0.6667, 0.3675], ["Ga", 0.3333, 0.1667, 0.3675], ["Ga", 0.5, 0.5, 0.3675], ["Ga", 0.6667, 0.8333, 0.3675], ["Ga", 0.5, 0.0, 0.3675], ["Ga", 0.6667, 0.3333, 0.3675], ["Ga", 0.8333, 0.6667, 0.3675], ["Ga", 0.8333, 0.1667, 0.3675], ["N", 0.1667, 0.6667, 0.3542], ["N", 0.3333, 1.0, 0.3542], ["N", 0.1667, 0.1667, 0.3542], ["N", 0.3333, 0.5, 0.3542], ["N", 0.5, 0.8333, 0.3542], ["N", 0.5, 0.3333, 0.3542], ["N", 0.6667, 0.6667, 0.3542], ["N", 0.8333, 1.0, 0.3542], ["N", 0.6667, 0.1667, 0.3542], ["N", 0.8333, 0.5, 0.3542], ["N", 0.0, 0.8333, 0.3542], ["N", 1.0, 0.3333, 0.3542], ["H", 0.3333, 1.0, 0.333], ["H", 0.1667, 0.1667, 0.333], ["H", 0.3333, 0.5, 0.333], ["H", 0.5, 0.8333, 0.333], ["H", 0.6667, 0.6667, 0.333], ["H", 0.6667, 0.1667, 0.333], ["H", 0.8333, 0.5, 0.333], ["H", 0.0, 0.8333, 0.333], ["H", 1.0, 0.3333, 0.333], ["Ga", 0.9991, 0.5021, 0.9994], ["Ga", 0.1666, 0.834, 0.9998], ["Ga", 0.9993, 0.0047, 0.0006], ["Ga", 0.1659, 0.3338, 0.9993], ["Ga", 0.3333, 0.6629, 0.9986], ["Ga", 0.3284, 0.1675, 0.9963], ["Ga", 0.4994, 0.5013, 0.0002], ["Ga", 0.6697, 0.8393, 0.0002], ["Ga", 0.5039, 0.9988, 0.9962], ["Ga", 0.6688, 0.3281, 0.0059], ["Ga", 0.8315, 0.67, 0.0017], ["Ga", 0.8347, 0.1713, 0.0017], ["N", 0.1681, 0.667, 0.0127], ["N", 0.3363, 0.0033, 0.0099], ["N", 0.1703, 0.1703, 0.0137], ["N", 0.3326, 0.4994, 0.0138], ["N", 0.4961, 0.8313, 0.0124], ["N", 0.4996, 0.3311, 0.0115], ["N", 0.6649, 0.6686, 0.0131], ["N", 0.836, 0.0039, 0.0151], ["N", 0.6586, 0.1598, 0.0156], ["N", 0.8324, 0.5001, 0.0139], ["N", 0.0017, 0.8372, 0.0136], ["N", 0.004, 0.3405, 0.0135], ["Ga", 0.1676, 0.6666, 0.0534], ["Ga", 0.3351, 0.0014, 0.0523], ["Ga", 0.1674, 0.1675, 0.0537], ["Ga", 0.3323, 0.5001, 0.0538], ["Ga", 0.499, 0.8331, 0.0531], ["Ga", 0.4979, 0.3323, 0.0537], ["Ga", 0.6661, 0.6675, 0.0539], ["Ga", 0.834, 0.0003, 0.0545], ["Ga", 0.665, 0.1638, 0.0551], ["Ga", 0.8347, 0.5009, 0.0547], ["Ga", 0.001, 0.835, 0.054], ["Ga", 0.0013, 0.3346, 0.0538], ["N", 0.0, 0.5, 0.0673], ["N", 0.1667, 0.8333, 0.0673], ["N", 0.0, 0.0, 0.0673], ["N", 0.1667, 0.3333, 0.0673], ["N", 0.3333, 0.6667, 0.0673], ["N", 0.3333, 0.1667, 0.0673], ["N", 0.5, 0.5, 0.0673], ["N", 0.6667, 0.8333, 0.0673], ["N", 0.5, 0.0, 0.0673], ["N", 0.6667, 0.3333, 0.0673], ["N", 0.8333, 0.6667, 0.0673], ["N", 0.8333, 0.1667, 0.0673], ["Ga", 0.0, 0.5, 0.108], ["Ga", 0.1667, 0.8333, 0.108], ["Ga", 0.0, 0.0, 0.108], ["Ga", 0.1667, 0.3333, 0.108], ["Ga", 0.3333, 0.6667, 0.108], ["Ga", 0.3333, 0.1667, 0.108], ["Ga", 0.5, 0.5, 0.108], ["Ga", 0.6667, 0.8333, 0.108], ["Ga", 0.5, 0.0, 0.108], ["Ga", 0.6667, 0.3333, 0.108], ["Ga", 0.8333, 0.6667, 0.108], ["Ga", 0.8333, 0.1667, 0.108], ["N", 0.1667, 0.6667, 0.1214], ["N", 0.3333, 1.0, 0.1214], ["N", 0.1667, 0.1667, 0.1214], ["N", 0.3333, 0.5, 0.1214], ["N", 0.5, 0.8333, 0.1214], ["N", 0.5, 0.3333, 0.1214], ["N", 0.6667, 0.6667, 0.1214], ["N", 0.8333, 1.0, 0.1214], ["N", 0.6667, 0.1667, 0.1214], ["N", 0.8333, 0.5, 0.1214], ["N", 0.0, 0.8333, 0.1214], ["N", 1.0, 0.3333, 0.1214], ["Ga", 0.1667, 0.6667, 0.1621], ["Ga", 0.3333, 1.0, 0.1621], ["Ga", 0.1667, 0.1667, 0.1621], ["Ga", 0.3333, 0.5, 0.1621], ["Ga", 0.5, 0.8333, 0.1621], ["Ga", 0.5, 0.3333, 0.1621], ["Ga", 0.6667, 0.6667, 0.1621], ["Ga", 0.8333, 1.0, 0.1621], ["Ga", 0.6667, 0.1667, 0.1621], ["Ga", 0.8333, 0.5, 0.1621], ["Ga", 0.0, 0.8333, 0.1621], ["Ga", 1.0, 0.3333, 0.1621], ["N", 0.0, 0.5, 0.1754], ["N", 0.1667, 0.8333, 0.1754], ["N", 0.0, 0.0, 0.1754], ["N", 0.1667, 0.3333, 0.1754], ["N", 0.3333, 0.6667, 0.1754], ["N", 0.3333, 0.1667, 0.1754], ["N", 0.5, 0.5, 0.1754], ["N", 0.6667, 0.8333, 0.1754], ["N", 0.5, 0.0, 0.1754], ["N", 0.6667, 0.3333, 0.1754], ["N", 0.8333, 0.6667, 0.1754], ["N", 0.8333, 0.1667, 0.1754], ["Ga", 0.0, 0.5, 0.2161], ["Ga", 0.1667, 0.8333, 0.2161], ["Ga", 0.0, 0.0, 0.2161], ["Ga", 0.1667, 0.3333, 0.2161], ["Ga", 0.3333, 0.6667, 0.2161], ["Ga", 0.3333, 0.1667, 0.2161], ["Ga", 0.5, 0.5, 0.2161], ["Ga", 0.6667, 0.8333, 0.2161], ["Ga", 0.5, 0.0, 0.2161], ["Ga", 0.6667, 0.3333, 0.2161], ["Ga", 0.8333, 0.6667, 0.2161], ["Ga", 0.8333, 0.1667, 0.2161], ["N", 0.1667, 0.6667, 0.2294], ["N", 0.3333, 1.0, 0.2294], ["N", 0.1667, 0.1667, 0.2294], ["N", 0.3333, 0.5, 0.2294], ["N", 0.5, 0.8333, 0.2294], ["N", 0.5, 0.3333, 0.2294], ["N", 0.6667, 0.6667, 0.2294], ["N", 0.8333, 1.0, 0.2294], ["N", 0.6667, 0.1667, 0.2294], ["N", 0.8333, 0.5, 0.2294], ["N", 0.0, 0.8333, 0.2294], ["N", 1.0, 0.3333, 0.2294], ["H", 0.3333, 1.0, 0.2506], ["H", 0.1667, 0.1667, 0.2506], ["H", 0.3333, 0.5, 0.2506], ["H", 0.5, 0.8333, 0.2506], ["H", 0.6667, 0.6667, 0.2506], ["H", 0.6667, 0.1667, 0.2506], ["H", 0.8333, 0.5, 0.2506], ["H", 0.0, 0.8333, 0.2506], ["H", 1.0, 0.3333, 0.2506], ["O", 0.8467, 0.143, 0.7207], ["Ca", 0.676, 0.7636, 0.7997], ["Si", 0.0245, 0.8638, 0.6388], ["O", 0.0087, 0.1101, 0.7619], ["O", 0.8896, 0.0891, 0.8775], ["Si", 0.0812, 0.3752, 0.8266], ["O", 0.8806, 0.7305, 0.6257], ["Si", 0.3961, 0.4449, 0.8116], ["O", 0.9485, 0.4569, 0.62], ["N", 0.8616, 0.9203, 0.8344], ["O", 0.4975, 0.8927, 0.7309], ["O", 0.3409, 0.2251, 0.884], ["O", 0.5351, 0.9915, 0.9578], ["N", 0.9816, 0.6367, 0.7727], ["N", 0.651, 0.5019, 0.8855], ["N", 0.2119, 0.8633, 0.7806], ["Si", 0.3359, 0.9976, 0.6342], ["Si", 0.9847, 0.8138, 0.8977], ["O", 0.6968, 0.8866, 0.9641], ["Ca", 0.6998, 0.9071, 0.7105], ["O", 0.5595, 0.4771, 0.6202], ["Si", 0.5811, 0.9519, 0.7594], ["Si", 0.8977, 0.9414, 0.756], ["O", 0.8352, 0.1818, 0.6211], ["O", 0.3646, 0.4777, 0.9164], ["N", 0.1534, 0.6976, 0.8716], ["O", 0.6741, 0.3011, 0.6192], ["Ca", 0.3646, 0.5272, 0.7428], ["O", 0.3703, 0.0362, 0.6662], ["Ca", 0.9612, 0.3347, 0.9347], ["N", 0.0376, 0.8013, 0.8278], ["O", 0.0807, 0.4246, 0.8582], ["N", 0.9208, 0.9084, 0.7212], ["O", 0.4838, 0.4994, 0.8417], ["Si", 0.6252, 0.2477, 0.7385], ["Ca", 0.2477, 0.7278, 0.9231], ["O", 0.4791, 0.8956, 0.7874], ["O", 0.6426, 0.127, 0.7563], ["Si", 0.056, 0.531, 0.8792], ["O", 0.7846, 0.3023, 0.6648], ["O", 0.5158, 0.6743, 0.7082], ["N", 0.7714, 0.345, 0.7186], ["Si", 0.9116, 0.0359, 0.9079], ["O", 0.1409, 0.7985, 0.9618], ["O", 0.8975, 0.8833, 0.9109], ["N", 0.0982, 0.1439, 0.9126], ["Si", 0.886, 0.7861, 0.8415], ["N", 0.0727, 0.3886, 0.7166], ["O", 0.7402, 0.6449, 0.8301], ["Si", 0.1385, 0.7418, 0.7546], ["O", 0.123, 0.8014, 0.7237], ["O", 0.0214, 0.0452, 0.9635], ["O", 0.3005, 0.1747, 0.9568], ["N", 0.3243, 0.928, 0.8357], ["Si", 0.1012, 0.4977, 0.6912], ["O", 0.3372, 0.6876, 0.6213], ["Ca", 0.1198, 0.6316, 0.6423], ["O", 0.9845, 0.5283, 0.9604], ["O", 0.668, 0.3834, 0.8433], ["Si", 0.8148, 0.3083, 0.6319], ["O", 0.4672, 0.1109, 0.7987], ["Si", 0.3337, 0.4852, 0.9488], ["Si", 0.9485, 0.0822, 0.8471], ["Ca", 0.1248, 0.0966, 0.8004], ["O", 0.0555, 0.4741, 0.8051], ["O", 0.9963, 0.7043, 0.9189], ["O", 0.0314, 0.8612, 0.6737], ["Si", 0.3335, 0.1785, 0.7277], ["Si", 0.9032, 0.3058, 0.7267], ["O", 0.1232, 0.4267, 0.6609], ["Si", 0.0277, 0.5123, 0.7745], ["O", 0.2078, 0.3171, 0.6205], ["O", 0.8485, 0.6703, 0.9641], ["N", 0.1431, 0.9338, 0.8823], ["N", 0.3301, 0.1466, 0.6218], ["Ca", 0.0727, 0.179, 0.7142], ["O", 0.1198, 0.5072, 0.9078], ["Ca", 0.277, 0.4097, 0.876], ["Si", 0.7019, 0.0288, 0.953], ["Si", 0.1535, 0.1726, 0.9481], ["O", 0.5821, 0.323, 0.7631], ["O", 0.2459, 0.4223, 0.823], ["N", 0.4652, 0.9677, 0.6212], ["Si", 0.4819, 0.8288, 0.6321], ["O", 0.4796, 0.1773, 0.7184], ["Si", 0.0275, 0.7869, 0.7926], ["Ca", 0.5284, 0.2987, 0.6529], ["O", 0.4863, 0.8139, 0.6667], ["Ca", 0.3571, 0.9099, 0.7014], ["O", 0.704, 0.4831, 0.6769], ["O", 0.6171, 0.2428, 0.8917], ["Ca", 0.8482, 0.1539, 0.7828], ["N", 0.8039, 0.1913, 0.9656], ["O", 0.2128, 0.2353, 0.6647], ["O", 0.4707, 0.4854, 0.9627], ["Si", 0.2485, 0.3956, 0.6534], ["O", 0.3151, 0.1334, 0.7603], ["N", 0.9733, 0.2038, 0.8225], ["Si", 0.4163, 0.6538, 0.6823], ["O", 0.3229, 0.623, 0.9595], ["N", 0.9326, 0.8552, 0.7804], ["O", 0.1187, 0.1358, 0.8551], ["Ca", 0.6604, 0.6315, 0.6515], ["Ca", 0.4969, 0.3605, 0.9196], ["O", 0.264, 0.6429, 0.6916], ["O", 0.1772, 0.6124, 0.7552], ["Si", 0.1793, 0.1045, 0.8847], ["Si", 0.7166, 0.3932, 0.8785], ["O", 0.321, 0.3149, 0.7242], ["Si", 0.3625, 0.9379, 0.8018], ["O", 0.4614, 0.5625, 0.7874], ["N", 0.3745, 0.2883, 0.8049], ["N", 0.1767, 0.3352, 0.9589], ["Si", 0.1716, 0.8325, 0.8531], ["O", 0.7897, 0.0509, 0.9231], ["O", 0.8884, 0.7278, 0.8721], ["N", 0.9875, 0.5501, 0.6836], ["O", 0.9268, 0.3583, 0.7609], ["N", 0.0362, 0.0165, 0.6262], ["Si", 0.8144, 0.4359, 0.6864], ["Si", 0.4431, 0.2266, 0.7828], ["Si", 0.9847, 0.6741, 0.9522], ["Si", 0.0535, 0.894, 0.708], ["N", 0.4026, 0.5259, 0.6618], ["O", 0.6187, 0.8207, 0.6216], ["O", 0.2025, 0.0495, 0.7106], ["N", 0.7221, 0.9219, 0.762], ["Si", 0.635, 0.5144, 0.8513], ["Ca", 0.4666, 0.1621, 0.853], ["O", 0.8836, 0.4486, 0.8823], ["Si", 0.1911, 0.1621, 0.6333], ["N", 0.1686, 0.8542, 0.626]]}, "definitions": "The barrier for holes is the channel's valence edge less the insulator's, and that for electrons is the insulator's conduction edge less the channel's. By our own rule, the glass's valence edge passes over one filled level for every 20 anions, which in oxides usually puts it 0.2 to 0.7 eV under the highest, and with nitrogen can put it further. Its conduction edge passes over up to as many empty levels that are spread over fewer than ten atoms.", "run_times": ["r²SCAN and HSE06 on the channel's crystal (4 atoms): 11 s on 16 vCPUs (Intel Xeon).", "melt, quench and vibrations of the glass with PET-MAD, 6 runs (124 atoms): 1,446 to 1,558 s each on 4 vCPUs (Intel Xeon).", "r²SCAN relaxation of the glass in the DFT code, 6 runs (124 atoms): 259 to 602 s each on 16 vCPUs (Intel Xeon).", "levels of the glass in the DFT code, once with HSE06 and twice with dielectric-dependent PBE0, 6 runs (124 atoms): 374 to 1,084 s each on 16 vCPUs (Intel Xeon).", "melt and quench of the insulator on the channel with PET-MAD, 10 runs (300 atoms): 548 to 1,594 s each on 16 vCPUs (AMD EPYC, Intel Xeon).", "r²SCAN relaxation of the stack in the DFT code, 10 runs (390 atoms): 411 to 1,501 s each on 16 vCPUs (Intel Xeon)."]}